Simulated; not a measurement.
{"material": "Ru₂Si on InAs(001)", "family": "semiconductors under one contact", "design": {"semiconductor": "InAs", "face": "(001)", "contact": "Ru2Si"}, "name": "Ru₂Si on InAs(001)", "semiconductor": "InAs", "semiconductor_face": "(001)", "contact": "Ru2Si", "contact_structure": "Co₂Si type", "contact_space_group": "Pnma", "spin": "none, so any magnetic order is left out", "terminating_element": null, "segregated_element": null, "method": "Periodic cells of alternating semiconductor and contact, each with two interfaces and its own orientation of the contact, which takes the strain. The learned potential PET-MAD chose each cell's endings and arrangement. Our DFT code then relaxed all but the semiconductor's middle in r²SCAN (PAW, 480 eV). A barrier joins r²SCAN's Fermi level to the bulk's HSE06 band edges through the electrostatic potential in that middle, with spin–orbit coupling in the valence edge. It and the interface energy are means of the cell's two interfaces. The interface energy is against the bulk semiconductor and the strained contact, whose strain energy is the learned potential's, at the chemical potentials given, which are in the middle of any range that is left free, and against the pure element for any added atoms. That with no reservoir has each cell at the potentials that favour it least, of those that the two crystals allow. A relaxation has settled once its forces are under 0.12 eV/Å and the next step promises under 0.03 eV, or once they are under 0.35 eV/Å and two steps have gained under 0.03 eV.", "check_against_measurements": {"summary": "The calculated electron barriers were compared with 84 published values, for cleanly laid metals and a few silicides on 16 semiconductors, and their difference between two semiconductors under one contact was 0.42 eV off (root mean square), or 0.38 eV without two partly finished cases. Diamond, SiC, GaN and ZnO were then set aside, as their barriers had been 0.6 to 1.2 eV off in separate checks of changing the contact, and on the other eleven it was 0.30 eV off, against 0.58 eV for predicting none, with barriers that were 0.16 eV too low on average, and nearly 0.4 eV on ZnS, ZnTe and CdTe. The difference between two contacts on one III–V crystal was worse than predicting none, and so was that between two nitrides or other such compounds on Si or Ge. On Ge, counting a later comparison, six of the seven contacts that were calculated under 0.35 eV measure 0.49 to 0.60. The ordered alloys, InAs, GaSb, AlSb, AlP, BP, BAs, BeTe, CdSe, the polar faces of CdS, compound contacts on any of these but Si and Ge, hole barriers, interface energies and the effect of changing the face are unchecked.", "properties": {"electron barrier": {"bar": "missed, with an error in a change of 0.42 eV, against a bar of 0.40 and 1.50 for predicting no change, once two partly finished cases are counted", "least_change_taken_as_resolved": "0.45 eV"}}, "failed": {"a barrier's change between two contacts on one III–V crystal": "an error in a change of 0.22 eV, against a bar of 0.40 and 0.17 for predicting no change", "a barrier's change between two nitrides or other such compounds on Si or Ge": "an error in a change of 0.36 eV, against a bar of 0.40 and 0.26 for predicting no change"}}, "notes": ["with one cell, the barrier is that of the arrangement found, and another search could give a different one", "arsenic's chemical potential is against its layers as r²SCAN relaxed them, which lie much further apart than in grey arsenic", "every interface is clean and at 0 K; the search lets the outer 3 to 4 Å of each crystal mix, which for a reactive metal can take up most or all of the contact, as that may be only 11 Å thick", "the search is short and can miss the lowest arrangement, and the barriers have no image lowering or band bending", "the k-mesh is shifted to leave out the zone's centre, so states at a band's very edge aren't sampled; a negative barrier means that the Fermi level lies in the band, and its size is rough", "VASP supplied the band edges' small steps from the k-mesh to the true extrema, and the spin–orbit shift"], "caution": "Some of these results are doubtful; see the notes after them.", "electron_barrier_eV": -0.53, "hole_barrier_eV": 0.78, "hse06_band_gap_eV": 0.25, "interface_energy_J_per_m2": 1.23, "interface_energy_with_no_reservoir_J_per_m2": 1.37, "values_are": "means over the cells", "cells_without_a_result": 0, "barrier_standard_error_eV": 0.14, "barrier_standard_error_is": "from the 0.14 eV by which such a contact's cells usually scatter", "chemical_potentials_against_the_elements_eV": {"In": -0.39, "As": -0.39, "Ru": -0.3, "Si": -0.6}, "cells": [{"contact_face": "(010)", "contact_strains_percent": [0.8, -4.8], "area_angstrom2": 111.9, "formula": "As54In49Ru84Si42", "electron_barrier_eV": -0.53, "hole_barrier_eV": 0.78, "interface_energy_J_per_m2": 1.23, "rough_electron_barriers_at_the_semiconductors_upper_and_lower_faces_from_the_field_in_its_middle_eV": [-0.6, -0.46], "k_mesh": [4, 2, 1], "largest_force_eV_per_angstrom": 0.071, "relaxation_settled": true, "thickest_mixed_layer_angstrom": 0.0, "contact_atoms": 126, "contact_atoms_over_3.6_angstrom_from_the_semiconductors": 90, "structure_from_the_learned_potential": {"lattice_angstrom": [[8.638, 0.0, 0.0], [0.0, 12.957, 0.0], [3.543, -4.21, 40.104]], "species": ["Ru", "Ru", "Ru", "Ru", "Ru", "Ru", "Ru", "Si", "Ru", "Si", "Ru", "Ru", "Ru", "Ru", "Si", "Si", "Si", "Si", "Si", "Si", "Si", "Si", "Si", "Si", "Ru", "Ru", "Ru", "Ru", "Ru", "Ru", "Ru", "Ru", "Ru", "Ru", "Ru", "Ru", "As", "As", "As", "As", "As", "As", "In", "In", "In", "In", "In", "In", "As", "As", "As", "As", "As", "As", "In", "In", "In", "In", "In", "In", "As", "As", "As", "As", "As", "As", "In", "In", "In", "In", "In", "In", "As", "As", "As", "As", "As", "As", "In", "In", "In", "In", "In", "In", "As", "As", "As", "As", "As", "As", "In", "In", "In", "In", "In", "In", "As", "As", "As", "As", "As", "As", "In", "In", "In", "In", "In", "In", "As", "As", "As", "As", "As", "As", "In", "In", "In", "In", "In", "In", "As", "As", "As", "As", "As", "As", "In", "In", "In", "In", "In", "In", "In", "As", "As", "As", "As", "As", "As", "Ru", "Ru", "Ru", "Ru", "Ru", "Ru", "Ru", "Ru", "Ru", "Ru", "Ru", "Si", "Ru", "Si", "Si", "Si", "Si", "Si", "Si", "Si", "Ru", "Ru", "Si", "Ru", "Ru", "Ru", "Si", "Ru", "Ru", "Ru", "Si", "Si", "Ru", "Ru", "Ru", "Ru", "Si", "Si", "Si", "Ru", "Ru", "Ru", "Ru", "Ru", "Ru", "Ru", "Ru", "Ru", "Si", "Si", "Si", "Ru", "Ru", "Ru", "Ru", "Ru", "Ru", "Si", "Si", "Si", "Ru", "Ru", "Ru", "Si", "Si", "Si", "Ru", "Ru", "Ru", "Ru", "Ru", "Ru", "Si", "Si", "Si", "Ru", "Ru", "Ru", "Ru", "Ru", "Ru", "Ru", "Ru", "Ru", "Si", "Si", "Si", "Ru", "Ru", "Ru"], "cartesian_positions_angstrom": [[3.263, 4.348, -16.677], [3.433, 12.137, -16.726], [1.412, 6.237, -16.681], [7.166, 10.488, -16.6], [6.077, -0.013, -16.55], [6.285, 7.906, -16.642], [0.303, 12.639, -16.567], [7.286, 2.028, -16.552], [0.526, 3.592, -16.604], [4.484, 6.337, -16.572], [0.368, 8.633, -16.483], [3.261, 8.375, -16.555], [4.119, 1.758, -16.488], [6.152, 4.084, -16.539], [1.772, 1.565, -16.495], [4.833, 10.178, -16.451], [1.536, 10.646, -16.437], [7.721, 5.892, -16.407], [1.286, 4.828, -14.755], [7.468, 12.67, -14.661], [4.743, 4.181, -14.652], [4.62, -0.01, -14.609], [1.944, 8.487, -14.598], [7.266, 8.86, -14.599], [0.005, 1.7, -14.566], [2.308, 0.224, -14.544], [6.006, 6.143, -14.517], [3.115, 10.511, -14.537], [3.173, 6.21, -14.476], [2.694, 2.985, -14.458], [5.82, 2.085, -14.422], [5.875, 11.038, -14.278], [0.238, 6.917, -14.24], [0.197, 10.727, -14.284], [4.859, 8.497, -14.255], [7.719, 4.161, -14.174], [3.777, 1.528, -12.886], [0.635, 12.949, -12.866], [0.812, 3.096, -12.789], [7.541, 5.919, -12.597], [4.647, 6.826, -12.609], [4.499, 10.099, -12.509], [1.825, 6.543, -11.939], [1.783, 10.431, -11.98], [7.121, 11.005, -11.861], [6.592, 2.336, -11.889], [2.208, 2.098, -10.635], [6.233, 6.5, -10.387], [6.663, 0.12, -10.164], [2.041, 8.543, -10.096], [2.155, 4.578, -9.877], [2.208, 12.566, -9.939], [6.528, 9.004, -9.887], [6.358, 4.02, -9.71], [4.477, 12.886, -8.562], [4.223, 8.769, -8.506], [0.035, 12.907, -8.436], [0.018, 8.654, -8.368], [8.63, 4.288, -8.338], [4.21, 4.314, -8.19], [4.3, 2.046, -6.891], [4.322, 6.592, -6.899], [4.321, 10.836, -6.889], [0.022, 2.103, -6.88], [-0.009, 6.478, -6.873], [0.008, 10.799, -6.856], [6.478, 10.797, -5.344], [6.478, 2.16, -5.344], [6.478, 6.478, -5.344], [2.16, 10.797, -5.344], [2.16, 2.16, -5.344], [2.16, 6.478, -5.344], [6.478, 0.0, -3.818], [6.478, 4.319, -3.818], [6.478, 8.638, -3.818], [2.16, 0.0, -3.818], [2.16, 4.319, -3.818], [2.16, 8.638, -3.818], [0.0, 8.638, -2.29], [0.0, 0.0, -2.29], [0.0, 4.319, -2.29], [4.319, 8.638, -2.29], [4.319, 0.0, -2.29], [4.319, 4.319, -2.29], [0.0, 10.797, -0.764], [0.0, 2.16, -0.764], [0.0, 6.478, -0.764], [4.319, 10.797, -0.764], [4.319, 2.16, -0.764], [4.319, 6.478, -0.764], [2.16, 6.478, 0.764], [2.16, 10.797, 0.764], [2.16, 2.16, 0.764], [6.478, 6.478, 0.764], [6.478, 10.797, 0.764], [6.478, 2.16, 0.764], [2.16, 8.638, 2.29], [2.16, 0.0, 2.29], [2.16, 4.319, 2.29], [6.478, 8.638, 2.29], [6.478, 0.0, 2.29], [6.478, 4.319, 2.29], [4.319, 4.319, 3.818], [4.319, 8.638, 3.818], [4.319, 0.0, 3.818], [0.0, 4.319, 3.818], [0.0, 8.638, 3.818], [0.0, 0.0, 3.818], [4.319, 6.478, 5.344], [4.319, 10.797, 5.344], [4.319, 2.16, 5.344], [0.0, 6.478, 5.344], [0.0, 10.797, 5.344], [0.0, 2.16, 5.344], [6.435, 2.252, 6.843], [6.473, 6.466, 6.858], [6.478, 10.82, 6.901], [2.209, 2.119, 6.911], [2.164, 6.507, 6.858], [2.144, 10.755, 6.835], [7.159, 8.627, 8.288], [5.948, 4.33, 8.43], [2.23, 4.36, 8.45], [2.268, 12.804, 8.46], [2.274, 8.636, 8.485], [5.967, 0.206, 8.487], [8.394, 4.319, 9.188], [4.779, 8.643, 9.208], [8.439, 0.198, 9.287], [0.589, 8.606, 10.597], [3.561, 4.606, 10.781], [5.336, 1.68, 10.799], [2.57, 11.592, 10.986], [8.244, 11.133, 11.034], [8.121, 6.001, 11.236], [5.149, 10.375, 11.261], [2.297, 1.545, 11.264], [8.217, 2.488, 11.277], [5.209, 6.947, 11.281], [3.704, 2.802, 12.787], [6.651, 11.263, 12.91], [0.762, 7.109, 12.906], [8.44, 4.334, 12.931], [5.524, 8.653, 12.95], [6.609, 6.244, 13.146], [3.771, 6.384, 13.127], [6.699, 2.085, 13.153], [0.905, 10.796, 13.167], [0.878, 1.933, 13.242], [2.797, 0.128, 13.189], [2.623, 8.547, 13.272], [3.811, 10.625, 13.311], [8.346, 12.87, 13.359], [2.094, 4.682, 13.338], [5.513, 4.196, 13.318], [5.137, 0.218, 13.382], [7.875, 8.985, 13.385], [8.359, 6.038, 15.075], [5.467, 10.317, 15.168], [6.796, 0.083, 15.219], [4.905, 1.952, 15.204], [2.572, 1.727, 15.151], [3.899, 4.401, 15.194], [1.048, 8.76, 15.227], [2.041, 6.312, 15.247], [5.111, 6.405, 15.196], [7.81, 10.603, 15.31], [3.928, 8.476, 15.254], [6.83, 4.181, 15.239], [2.281, 10.75, 15.27], [8.001, 2.108, 15.267], [1.066, 12.794, 15.288], [6.912, 7.999, 15.331], [1.157, 3.714, 15.342], [4.091, 12.331, 15.456], [7.814, 9.162, 17.344], [2.043, 4.854, 17.335], [4.933, 0.542, 17.417], [3.572, 10.471, 17.397], [6.453, 6.165, 17.33], [0.684, 1.838, 17.348], [0.928, 10.809, 17.342], [3.789, 6.479, 17.304], [6.616, 2.186, 17.297], [0.329, 7.062, 17.283], [3.222, 2.744, 17.29], [6.088, 11.384, 17.308], [2.374, 8.405, 17.256], [5.237, 4.126, 17.229], [8.134, 12.72, 17.282], [2.601, 0.076, 17.504], [5.474, 8.709, 17.458], [8.343, 4.394, 17.464], [2.004, 6.28, 19.384], [4.864, 1.96, 19.44], [7.761, 10.6, 19.368], [2.23, 10.859, 19.448], [5.135, 6.512, 19.371], [8.004, 2.221, 19.351], [3.669, 8.409, 19.404], [6.521, 4.115, 19.382], [0.773, 12.757, 19.405], [5.431, 10.13, 19.407], [8.303, 5.839, 19.396], [2.528, 1.536, 19.42], [4.286, 12.182, 19.435], [7.156, 7.888, 19.394], [1.394, 3.585, 19.389], [1.038, 8.774, 19.399], [3.907, 4.453, 19.393], [6.78, 0.146, 19.394], [7.791, 9.17, 21.399], [2.022, 4.873, 21.434], [4.948, 0.513, 21.458], [3.556, 10.469, 21.468], [6.435, 6.152, 21.424], [0.695, 1.861, 21.425], [0.852, 10.802, 21.518], [3.811, 6.452, 21.47], [6.69, 2.205, 21.428], [0.334, 7.062, 21.497], [3.178, 2.782, 21.518], [6.115, 11.355, 21.482], [2.386, 8.38, 21.52], [5.238, 4.096, 21.539], [8.157, 12.748, 21.503], [2.598, 0.085, 21.356], [5.457, 8.691, 21.364], [8.343, 4.396, 21.331]]}, "structure_relaxed_in_r2scan": {"lattice_angstrom": [[8.638, 0.0, 0.0], [0.0, 12.957, 0.0], [3.553, -4.224, 40.133]], "species": ["Ru", "Ru", "Ru", "Ru", "Ru", "Ru", "Ru", "Si", "Ru", "Si", "Ru", "Ru", "Ru", "Ru", "Si", "Si", "Si", "Si", "Si", "Si", "Si", "Si", "Si", "Si", "Ru", "Ru", "Ru", "Ru", "Ru", "Ru", "Ru", "Ru", "Ru", "Ru", "Ru", "Ru", "As", "As", "As", "As", "As", "As", "In", "In", "In", "In", "In", "In", "As", "As", "As", "As", "As", "As", "In", "In", "In", "In", "In", "In", "As", "As", "As", "As", "As", "As", "In", "In", "In", "In", "In", "In", "As", "As", "As", "As", "As", "As", "In", "In", "In", "In", "In", "In", "As", "As", "As", "As", "As", "As", "In", "In", "In", "In", "In", "In", "As", "As", "As", "As", "As", "As", "In", "In", "In", "In", "In", "In", "As", "As", "As", "As", "As", "As", "In", "In", "In", "In", "In", "In", "As", "As", "As", "As", "As", "As", "In", "In", "In", "In", "In", "In", "In", "As", "As", "As", "As", "As", "As", "Ru", "Ru", "Ru", "Ru", "Ru", "Ru", "Ru", "Ru", "Ru", "Ru", "Ru", "Si", "Ru", "Si", "Si", "Si", "Si", "Si", "Si", "Si", "Ru", "Ru", "Si", "Ru", "Ru", "Ru", "Si", "Ru", "Ru", "Ru", "Si", "Si", "Ru", "Ru", "Ru", "Ru", "Si", "Si", "Si", "Ru", "Ru", "Ru", "Ru", "Ru", "Ru", "Ru", "Ru", "Ru", "Si", "Si", "Si", "Ru", "Ru", "Ru", "Ru", "Ru", "Ru", "Si", "Si", "Si", "Ru", "Ru", "Ru", "Si", "Si", "Si", "Ru", "Ru", "Ru", "Ru", "Ru", "Ru", "Si", "Si", "Si", "Ru", "Ru", "Ru", "Ru", "Ru", "Ru", "Ru", "Ru", "Ru", "Si", "Si", "Si", "Ru", "Ru", "Ru"], "cartesian_positions_angstrom": [[3.228, 4.35, -16.706], [3.452, 12.175, -16.761], [1.409, 6.246, -16.662], [7.175, 10.485, -16.633], [6.122, 0.008, -16.552], [6.251, 7.916, -16.716], [0.357, 12.599, -16.575], [7.199, 2.129, -16.569], [0.494, 3.608, -16.604], [4.45, 6.347, -16.606], [0.346, 8.62, -16.493], [3.242, 8.42, -16.561], [4.104, 1.762, -16.516], [6.09, 4.186, -16.565], [1.748, 1.583, -16.493], [4.828, 10.184, -16.475], [1.577, 10.604, -16.51], [7.718, 5.93, -16.432], [1.26, 4.851, -14.738], [7.545, 12.534, -14.7], [4.699, 4.285, -14.654], [4.674, -0.009, -14.606], [1.96, 8.551, -14.603], [7.176, 8.804, -14.648], [-0.07, 1.656, -14.635], [2.352, 0.24, -14.539], [6.037, 6.207, -14.552], [3.139, 10.595, -14.586], [3.164, 6.24, -14.499], [2.696, 3.006, -14.496], [5.708, 2.195, -14.44], [5.879, 11.005, -14.333], [0.265, 6.971, -14.204], [0.203, 10.527, -14.236], [4.825, 8.516, -14.271], [7.696, 4.171, -14.167], [3.782, 1.555, -12.902], [0.627, 12.952, -12.908], [0.797, 3.032, -12.852], [7.525, 5.928, -12.592], [4.641, 6.843, -12.614], [4.495, 10.127, -12.509], [1.835, 6.52, -11.929], [1.826, 10.496, -11.956], [7.122, 11.006, -11.895], [6.621, 2.405, -11.943], [2.196, 2.061, -10.71], [6.196, 6.51, -10.402], [6.663, 0.14, -10.192], [2.075, 8.544, -10.1], [2.165, 4.539, -9.895], [2.201, 12.552, -9.894], [6.528, 9.011, -9.898], [6.362, 4.032, -9.71], [4.494, 12.88, -8.567], [4.24, 8.763, -8.511], [0.013, 12.912, -8.436], [0.029, 8.648, -8.394], [8.642, 4.29, -8.358], [4.21, 4.316, -8.203], [4.298, 2.048, -6.882], [4.324, 6.59, -6.884], [4.327, 10.83, -6.873], [0.018, 2.111, -6.868], [-0.008, 6.479, -6.868], [0.005, 10.793, -6.848], [6.478, 10.797, -5.344], [6.478, 2.16, -5.344], [6.478, 6.478, -5.344], [2.16, 10.797, -5.344], [2.16, 2.16, -5.344], [2.16, 6.478, -5.344], [6.478, 0.0, -3.818], [6.478, 4.319, -3.818], [6.478, 8.638, -3.818], [2.16, 0.0, -3.818], [2.16, 4.319, -3.818], [2.16, 8.638, -3.818], [0.0, 8.638, -2.29], [0.0, 0.0, -2.29], [0.0, 4.319, -2.29], [4.319, 8.638, -2.29], [4.319, 0.0, -2.29], [4.319, 4.319, -2.29], [0.0, 10.797, -0.764], [0.0, 2.16, -0.764], [0.0, 6.478, -0.764], [4.319, 10.797, -0.764], [4.319, 2.16, -0.764], [4.319, 6.478, -0.764], [2.16, 6.478, 0.764], [2.16, 10.797, 0.764], [2.16, 2.16, 0.764], [6.478, 6.478, 0.764], [6.478, 10.797, 0.764], [6.478, 2.16, 0.764], [2.16, 8.638, 2.29], [2.16, 0.0, 2.29], [2.16, 4.319, 2.29], [6.478, 8.638, 2.29], [6.478, 0.0, 2.29], [6.478, 4.319, 2.29], [4.319, 4.319, 3.818], [4.319, 8.638, 3.818], [4.319, 0.0, 3.818], [0.0, 4.319, 3.818], [0.0, 8.638, 3.818], [0.0, 0.0, 3.818], [4.319, 6.478, 5.344], [4.319, 10.797, 5.344], [4.319, 2.16, 5.344], [0.0, 6.478, 5.344], [0.0, 10.797, 5.344], [0.0, 2.16, 5.344], [6.438, 2.217, 6.864], [6.474, 6.449, 6.882], [6.49, 10.816, 6.913], [2.197, 2.092, 6.904], [2.162, 6.493, 6.871], [2.147, 10.803, 6.848], [7.121, 8.61, 8.293], [5.95, 4.3, 8.447], [2.219, 4.338, 8.453], [2.287, 12.858, 8.466], [2.272, 8.645, 8.451], [6.016, 0.159, 8.48], [8.392, 4.304, 9.254], [4.753, 8.659, 9.256], [8.474, 0.218, 9.348], [0.534, 8.61, 10.548], [3.562, 4.612, 10.787], [5.325, 1.655, 10.797], [2.587, 11.581, 11.052], [8.276, 11.134, 11.05], [8.105, 6.032, 11.231], [5.113, 10.394, 11.263], [2.278, 1.527, 11.298], [8.199, 2.455, 11.306], [5.192, 6.942, 11.291], [3.697, 2.805, 12.77], [6.646, 11.28, 12.918], [0.762, 7.13, 12.903], [8.477, 4.337, 12.915], [5.541, 8.658, 12.96], [6.603, 6.242, 13.165], [3.752, 6.39, 13.162], [6.67, 2.044, 13.179], [0.925, 10.765, 13.204], [0.868, 1.936, 13.292], [2.797, 0.127, 13.237], [2.626, 8.546, 13.292], [3.845, 10.62, 13.388], [8.363, 12.854, 13.408], [2.098, 4.677, 13.357], [5.521, 4.178, 13.336], [5.119, 0.201, 13.437], [7.865, 8.976, 13.412], [8.345, 6.056, 15.074], [5.478, 10.317, 15.201], [6.791, 0.057, 15.266], [4.903, 1.949, 15.232], [2.566, 1.726, 15.19], [3.889, 4.366, 15.208], [1.044, 8.724, 15.264], [2.026, 6.29, 15.248], [5.086, 6.389, 15.235], [7.824, 10.598, 15.312], [3.924, 8.494, 15.26], [6.82, 4.217, 15.25], [2.261, 10.738, 15.316], [7.961, 2.105, 15.311], [1.052, 12.815, 15.329], [6.883, 8.008, 15.355], [1.125, 3.721, 15.364], [4.074, 12.337, 15.507], [7.821, 9.151, 17.353], [2.044, 4.844, 17.343], [4.949, 0.522, 17.449], [3.593, 10.51, 17.44], [6.476, 6.201, 17.35], [0.704, 1.88, 17.372], [0.918, 10.794, 17.37], [3.766, 6.475, 17.312], [6.604, 2.181, 17.317], [0.382, 7.045, 17.319], [3.259, 2.735, 17.324], [6.131, 11.357, 17.335], [2.403, 8.452, 17.27], [5.261, 4.162, 17.221], [8.152, 12.755, 17.308], [2.584, 0.08, 17.533], [5.455, 8.7, 17.48], [8.321, 4.381, 17.503], [2.012, 6.27, 19.415], [4.872, 1.95, 19.454], [7.764, 10.588, 19.409], [2.224, 10.828, 19.479], [5.133, 6.503, 19.365], [8.001, 2.21, 19.362], [3.655, 8.408, 19.43], [6.487, 4.104, 19.389], [0.772, 12.75, 19.427], [5.424, 10.122, 19.423], [8.3, 5.828, 19.412], [2.537, 1.52, 19.446], [4.271, 12.193, 19.472], [7.152, 7.891, 19.392], [1.414, 3.601, 19.387], [1.049, 8.744, 19.43], [3.919, 4.428, 19.404], [6.788, 0.118, 19.413], [7.818, 9.145, 21.393], [2.034, 4.867, 21.436], [4.938, 0.528, 21.484], [3.566, 10.507, 21.499], [6.473, 6.191, 21.421], [0.707, 1.905, 21.392], [0.84, 10.808, 21.548], [3.839, 6.44, 21.472], [6.682, 2.211, 21.444], [0.384, 7.048, 21.529], [3.219, 2.78, 21.525], [6.126, 11.366, 21.493], [2.428, 8.406, 21.563], [5.26, 4.137, 21.571], [8.167, 12.79, 21.52], [2.582, 0.098, 21.401], [5.46, 8.703, 21.377], [8.322, 4.385, 21.309]]}}], "notes_on_the_results": {"notes": ["in cell 1 the two interfaces together are rich in the semiconductor's anions, as the search could choose among a face's endings and add atoms; a real contact with fewer to draw on could have another barrier", "at electron barriers under 0.11 eV the Fermi level is inside r²SCAN's own conduction band, whose electrons may hold the barrier up", "the search could add or remove atoms at the chemical potentials given, as if from a reservoir, and the interface energy includes what that gained; had the two crystals been their only source, with pure elements left over, the same cells would give 1.37 J/m², or less if those elements reacted in turn"]}, "run_times": ["structure search with the learned potential PET-MAD (229 atoms): 1,085 s on 16 vCPUs (Intel Xeon).", "r²SCAN relaxation in our DFT code (229 atoms): 470 s on 60 vCPUs (AMD EPYC).", "r²SCAN single point in our DFT code (229 atoms): 791 s on 60 vCPUs (AMD EPYC)."]}